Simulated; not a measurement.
{"formula": "BaHf(PO4)2", "space_group": "P-3m1", "property": "Seebeck coefficient against doping and temperature", "of": {"carriers": "holes"}, "method": {"name": "Boltzmann equation at a constant relaxation time, on r²SCAN's bands with spin–orbit coupling", "program": "The DFT code and BoltzTraP2 26.3.1", "known_error": "In our only tests with gaps over 1 eV in r²SCAN, on three oxides and TiCoSb, whose gaps reach 2.2 eV, it fell short of all 14 measured coefficients, typically by a third."}, "notes": ["BoltzTraP2 interpolated the bands from 69 k-points that symmetry leaves distinct, and misses further points near the edges by about 2 meV.", "Each mass is that of one parabolic band with as many holes and the same conductivity or Seebeck coefficient.", "The values without an axis are for grains of all orientations side by side.", "While one sign of carrier conducts, the coefficient depends on how the relaxation time changes with energy, and not on its length. The second set of values has scattering in proportion to the density of states, which in doped crystals missed measurements by more, nearly always falling short, and sometimes had the wrong sign.", "Doping only moves the Fermi level in the static crystal's bands, which is crude at 10²¹ per cm³. Phonon drag and polarons are left out, and whether the crystal can be so doped or so heated isn't calculated.", "The remaining notes are on the crystal's structure and ground state.", "The gap in r²SCAN is typically 20 to 30% too narrow, by our tests."], "caution": "Some of these results are doubtful; see the notes after them.", "structure": {"cell": {"a": 5.263, "c": 7.517}, "sites": [["Ba", "1a", 0, 0, 0], ["Hf", "1b", 0, 0, 0.5], ["P", "2d", "1/3", "2/3", 0.256], ["O", "2d", "1/3", "2/3", 0.0559], ["O", "6i", 0.1752, 0.8248, 0.3292]], "relaxed_in": "r²SCAN", "starting_structure": "a calculated one from the Materials Cloud three-dimensional crystals database, as copied in the data set Massive Atomic Diversity"}, "values": {"net_doping_per_cm3": [1e+18, 1e+19, 1e+20, 1e+21], "seebeck_coefficient_microvolt_per_K": {"300 K": [809, 611, 413, 215], "600 K": [863, 665, 466, 268], "900 K": [894, 696, 497, 299]}, "seebeck_coefficient_with_scattering_by_density_of_states_microvolt_per_K": {"300 K": [773, 576, 381, 210], "600 K": [881, 683, 485, 290], "900 K": [905, 707, 509, 310]}, "seebeck_coefficient_by_axis_microvolt_per_K": {"a": {"300 K": [811, 613, 415, 218], "600 K": [876, 678, 480, 282], "900 K": [908, 710, 512, 314]}, "c": {"300 K": [807, 609, 410, 212], "600 K": [846, 648, 449, 249], "900 K": [872, 674, 475, 276]}}, "conductivity_over_relaxation_time_1e18_per_ohm_m_s": {"300 K": [0.0042, 0.042, 0.42, 3.9], "600 K": [0.0033, 0.033, 0.32, 3.2], "900 K": [0.003, 0.03, 0.3, 2.9]}, "conductivity_over_relaxation_time_by_axis_1e18_per_ohm_m_s": {"a": {"300 K": [0.0033, 0.033, 0.33, 3.1], "600 K": [0.0027, 0.027, 0.27, 2.7], "900 K": [0.0027, 0.027, 0.27, 2.6]}, "c": {"300 K": [0.006, 0.06, 0.59, 5.6], "600 K": [0.0043, 0.043, 0.43, 4.1], "900 K": [0.0036, 0.036, 0.36, 3.5]}}, "fermi_level_below_the_valence_band_top_eV": {"300 K": [-0.18, -0.12, -0.06, 0.0], "600 K": [-0.42, -0.3, -0.18, -0.05], "900 K": [-0.66, -0.48, -0.3, -0.12]}, "conductivity_mass_in_electron_masses": {"300 K": [6.7, 6.7, 6.8, 7.2], "600 K": [8.6, 8.7, 8.7, 8.9], "900 K": [9.5, 9.5, 9.5, 9.7]}, "seebeck_mass_in_electron_masses": {"300 K": [12, 12, 11, 11], "600 K": [8.7, 8.7, 8.7, 8.5], "900 K": [7.4, 7.4, 7.4, 7.2]}, "highest_power_factor_over_relaxation_time_1e10_W_per_m_K2_s": {"300 K": 18, "600 K": 23, "900 K": 26}, "doping_at_that_power_factor_per_cm3": {"300 K": 1e+21, "600 K": 1e+21, "900 K": 1e+21}, "seebeck_coefficient_at_that_power_factor_microvolt_per_K": {"300 K": 215, "600 K": 268, "900 K": 299}, "gap_of_these_bands_eV": 5.09}, "ground_state": {"method": "r²SCAN", "program": "dft", "energy_above_hull_meV_per_atom": 8, "magnetic_order": "none"}, "notes_on_the_results": {"notes": ["The holes are so heavy that they may hop rather than move in bands, which the calculation assumes.", "The bands have a gap of 5.09 eV, against a gap of 5.11 eV without spin–orbit coupling.", "Within 0.3 eV of their top, the valence bands have maxima at A (one valley), at K (2 valleys, 0.01 eV lower), at A (one valley, 0.02 eV lower), at A (one valley, 0.14 eV lower) and further off at other points. Valleys with a barrier of under 15 meV between them count as one.", "The highest power factor is sought among the dopings of 10¹⁷ to 10²¹ per cm³ that give the coefficient the carriers' own sign, and leave the Fermi level within 0.5 eV of the gap. At 300, 600 and 900 K it is still rising at one of those limits.", "The remaining notes are on the crystal's structure and ground state.", "The crystal lies 8 meV per atom above another structure of this formula, one from the Materials Project in space group C2/m."]}, "run_times": {"this_property": ["r²SCAN+SOC single point with band energies, 2 runs (12 atoms, 75 k-points): 10 s (bands at 31 k-points) and 18 s (bands at 74 k-points) on 16 vCPUs (AMD EPYC).", "BoltzTraP2, band interpolation and Boltzmann transport (12 atoms, 9 bands, 69 irreducible k-points): 5 s on 4 vCPUs (AMD EPYC).", "BoltzTraP2, band interpolation and search for valleys (12 atoms, 9 bands, 69 irreducible k-points): 3 s on 4 vCPUs (AMD EPYC).", "Together these used 8.0 vCPU-minutes."]}}